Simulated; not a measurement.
{"formula": "RbPbTaS4", "space_group": "P2_1/m", "property": "refractive index and optical absorption", "method": {"name": "r²SCAN+rVV10 by independent particles, moved to HSE06's gap, without excitons, local fields, phonons or spin–orbit coupling", "program": "dft", "known_error": "In our tests on 54 crystals with direct gaps over 1.2 eV, it missed the refractive index measured below the gap by 3% on average, while Abbe numbers were about a quarter too high, and absorption near the edge was often only half the measured."}, "notes": ["If p, d or f levels of Pb form a band edge, spin–orbit coupling mixes them, which can brighten a weak or forbidden transition, though not one that parity forbids, and can shrink the spread between polarisations.", "The onsets share the error of HSE06's gap. In our tests on 56 compounds of Tl, Pb or Bi, HSE06 without spin–orbit coupling missed the measured gap by 0.5 eV on average, and was usually too wide.", "Coordinates of k are in the reciprocal axes of the conventional cell.", "The remaining notes are on the crystal's structure and ground state.", "The gap in r²SCAN+rVV10 is typically 20 to 30% too narrow, by our tests.", "With spin–orbit coupling a gap in r²SCAN+rVV10 is usually too narrow, so it needn't be nearer the real one than the gap without."], "caution": "Some of these results are doubtful; see the notes after them.", "values": {"refractive_index_at_long_wavelengths": 2.35, "electronic_permittivity": 5.53, "refractive_index_at_589_nm": 2.51, "refractive_index_at_589_nm_by_polarisation": {"nearly perpendicular to the ab plane": 2.42, "along b": 2.48, "at 3° from a": 2.62}, "birefringence_at_long_wavelengths": 0.148, "birefringence_at_589_nm": 0.198, "abbe_number": 11, "onset_of_direct_absorption_at_1_per_μm_eV": 3.44, "onset_above_band_gap_eV": 0.14, "onset_of_direct_absorption_at_10_per_μm_eV": 3.6, "direct_absorption_at_589_nm_per_μm": 0, "efficiency_of_an_ideal_solar_cell_0.5_μm_thick_by_direct_absorption_percent": 1.4}, "structure": {"cell": {"a": 6.952, "b": 6.959, "c": 8.859, "beta": 107.42}, "sites": [["Rb", "2e", 0.228, 0.25, 0.4364], ["Pb", "2e", 0.2593, 0.25, 0.9472], ["Ta", "2e", 0.7138, 0.25, 0.8178], ["S", "2e", 0.9084, 0.25, 0.6528], ["S", "2e", 0.9149, 0.25, 0.0721], ["S", "4f", 0.4984, 0.0059, 0.2235]], "relaxed_in": "r²SCAN+rVV10", "starting_structure": "a calculated one from the Alexandria database"}, "ground_state": {"method": "r²SCAN+rVV10", "program": "dft", "energy_above_hull_meV_per_atom": 18, "magnetic_order": "none"}, "notes_on_the_results": {"notes": ["Every transition is moved up by 0.53 eV, which makes the least direct gap 3.43 eV, as in HSE06. The band gap in HSE06 is 3.30 eV, and without phonons nothing is absorbed between the two.", "The transition across r²SCAN+rVV10's least direct gap, at a point near k = (0.52, 0.27, −0.12), is weak: its Kane energy 2|p|²/m is 0.22 eV, as a mean over polarisations. The first transition at that point whose mean Kane energy is 1 eV or more lies 0.41 eV higher.", "Some polarisation reaches 1 per μm at 3.43 eV, and at 3.64 eV all of them do, a spread of 0.21 eV. The first polarisation lies at 18° from a and the last at 32° from c, 87° apart.", "Up to 10 eV, the mean ε₂, smoothed by 0.1 eV, has peaks of 8.5 at 5.3 eV and 8.3 at 6.4 eV.", "Spin–orbit coupling, which is left out, narrows the least direct gap by 0.34 eV, and may move the onsets by as much. A solar cell's efficiency could be far from this one."]}, "run_times": {"this_property": ["HSE06 single point with band energies (14 atoms, 24 k-points, bands at 8 k-points): 40 s on 16 vCPUs (Intel Xeon).", "r²SCAN+rVV10 single point with independent-particle optics (14 atoms, 48 k-points, 24-point k-mesh for the optics, 143 bands, k·p interpolation between the k-points): 3.4 min on 4 vCPUs (Intel Xeon).", "r²SCAN+rVV10 single point with independent-particle optics (14 atoms, 48 k-points, 1 k-point for the optics, 41 empty bands): 1.7 min on 4 vCPUs (Intel Xeon).", "Together these used 31 vCPU-minutes."]}}